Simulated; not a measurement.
{"formula": "K3Ta2AsSe11", "space_group": "Cc", "property": "the gap in a hybrid whose exact exchange follows the crystal's screening at every distance", "method": {"name": "a range-separated dielectric-dependent hybrid, starting from the crystal as relaxed in r²SCAN+rVV10", "program": "dft", "run_in": "DD-RSH-CAM with spin–orbit coupling", "in_general": "DD-RSH-CAM (Chen et al., 2018, Phys. Rev. Materials 2, 073803) has full exact exchange at short range, and at long range a share 1/ε∞, by r²SCAN. Elements beyond Ni bring spin–orbit coupling, except beside some lanthanides. Zero-point motion is omitted. On 37 semiconductors without O or Cu, at measured cells, its mean error was 0.16 eV, and plain HSE06's 0.22. Many oxides' gaps are 0.5 to 1 eV too wide. The DFT code gives the permittivity, the screening and the levels. Our own scripts fit the range, and find the band edges, taking levels between the k-mesh's points from a like hybrid of shorter range.", "caveats": ["Where a band edge is made of d levels whose shell isn't full, DD-RSH-CAM's gap can be far too wide: by 1 to 3 eV in the monoxides from MnO to NiO (Liu et al., 2020, J. Phys.: Condens. Matter 32, 015502). In our tests it is 0.7 eV too wide in TiO₂, whose shell is empty, and in LiCoO₂, whose cobalt has no moment, it is 6.5 eV where HSE06 gives 4.2."]}, "notes": ["Where a band edge is made of d levels whose shell isn't full, DD-RSH-CAM's gap can be far too wide: by 1 to 3 eV in the monoxides from MnO to NiO (Liu et al., 2020, J. Phys.: Condens. Matter 32, 015502). In our tests it is 0.7 eV too wide in TiO₂, whose shell is empty, and in LiCoO₂, whose cobalt has no moment, it is 6.5 eV where HSE06 gives 4.2."], "caution": "Some of these results are doubtful; see the notes after them.", "structure": {"cell": {"a": 14.902, "b": 12.882, "c": 9.946, "beta": 100.61}, "sites": [["K", "4a", 0, 0.0674, 0], ["K", "4a", 0.1174, 0.417, 0.7547], ["K", "4a", 0.2431, 0.0751, 0.6626], ["Ta", "4a", 0.1988, 0.2286, 0.2728], ["Ta", "4a", 0.3832, 0.2921, 0.0878], ["As", "4a", 0.4604, 0.1495, 0.8173], ["Se", "4a", 0.0372, 0.1703, 0.6742], ["Se", "4a", 0.087, 0.3117, 0.0724], ["Se", "4a", 0.1174, 0.3497, 0.4268], ["Se", "4a", 0.1271, 0.076, 0.3299], ["Se", "4a", 0.2031, 0.2019, 0.0127], ["Se", "4a", 0.2986, 0.4656, 0.0264], ["Se", "4a", 0.3078, 0.4062, 0.2521], ["Se", "4a", 0.332, 0.248, 0.4838], ["Se", "4a", 0.3683, 0.1554, 0.2945], ["Se", "4a", 0.3915, 0.3159, 0.8284], ["Se", "4a", 0.395, 0.0922, 0.0123]], "relaxed_in": "r²SCAN+rVV10", "starting_structure": "a measured one from the Crystallography Open Database"}, "values": {"band_gap_by_DD-RSH-CAM_in_eV": 2.26, "excess_of_the_least_direct_gap_over_the_band_gap_by_DD-RSH-CAM_in_eV": 0.05, "electronic_permittivity_by_r²SCAN": 6.71, "inverse_range_of_the_screening_in_Å⁻¹": 1.18}, "notes_on_the_results": {"notes": ["The DFT code calculated the crystal as relaxed in r²SCAN+rVV10, with no atom moved, and made its orbitals self-consistent in the dielectric-dependent hybrid DD-RSH-CAM. Here its share of exact exchange falls from 100% at short range to 14.9% at long range, and the rest is PBE's. The share is half way down when two electrons are 0.40 Å apart.", "The share at long range is the inverse of the electronic permittivity, which by perturbation theory in r²SCAN is 6.71, the mean of the principal values 5.49, 5.85 and 8.79. One share is a rough description of screening that differs so much by direction.", "The inverse range, μ = 1.18 Å⁻¹, is fitted to the screening, as calculated at 2102 wavevectors in the random-phase approximation on r²SCAN's bands.", "Band gap in DD-RSH-CAM, with spin–orbit coupling: 2.26 eV, indirect, from a point near k = (0.42, 0, 0.33) to a point near k = (0.85, 0, −0.58). At their nearest, the two edges' k-points lie 0.20 Å⁻¹ apart. The least direct gap is 2.31 eV, at a point near k = (0.73, 0.07, −0.58). Without the coupling the band gap is 2.31 eV. The change that the coupling makes was found on a coarser k-mesh. Here k is in the reciprocal axes of the conventional cell."]}, "run_times": {"this_calculation": ["r²SCAN DFPT permittivity and Born charges with their ground state (34 atoms, 18 k-points, further k-points of its own for the field's response): 2.7 min on 16 vCPUs (AMD EPYC).", "RPA@r²SCAN dielectric matrix at one q-point with its ground state (34 atoms, 1 k-point, 3,914 empty bands, 100 eV screening cutoff): 3.8 min on 16 vCPUs (AMD EPYC).", "DD-RSH-CAM single point, 2 runs (34 atoms): 99 s (4 k-points) and 5.4 min (9 k-points) on 32 vCPUs.", "DD-RSH-CAM's screened stand-in single point with band energies, 2 runs (34 atoms): 6.6 min (9 k-points, bands at 8 k-points) and 11 min (4 k-points, bands at 7 k-points) on 32 vCPUs.", "r²SCAN+SOC single point with band energies (34 atoms, 9 k-points, with a search for the band edges over many further k-points): 89 s on 16 vCPUs (AMD EPYC).", "DD-RSH-CAM+SOC single point (34 atoms, 4 k-points): 35 min on 32 vCPUs (Intel Xeon).", "DD-RSH-CAM's screened stand-in+SOC single point with band energies (34 atoms, 4 k-points, bands at 4 k-points): 27 min on 32 vCPUs (AMD EPYC).", "Together these used 48 vCPU-hours."]}}